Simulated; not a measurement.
{"formula": "K3BAs2", "space_group": "C2/c", "property": "doping limits", "method": {"name": "r²SCAN+rVV10 supercells of the charged native defects, at one k-point, corrected for their size, and set against HSE06's band edges", "program": "VASP 6.6.1, with our DFT code for the band edges and the permittivity, and pydefect 0.10.1 for the correction", "known_error": "Where two crystals' limits differed by 0.75 eV or more, the one with the lower value had reached the higher measured carrier density in 26 of 26 p-type pairs, mostly against three oxides, and 36 of 47 n-type ones, and in wide gaps the limits can be too hopeful by 0.7 eV or more."}, "notes": ["A limit is the Fermi level at which the first of these native defects costs nothing, and says nothing of whether a dopant dissolves or is shallow.", "The remaining notes are on the crystal's structure and ground state.", "The gap in r²SCAN+rVV10 is typically 20 to 30% too narrow, by our tests."], "caution": "Some of these results are doubtful; see the notes after them.", "values": {"host_band_gap_eV": 2.1, "p_type_limit_above_valence_band_eV": 0.08, "n_type_limit_below_conduction_band_eV": -0.04, "growth_for_these_limits": "the best for each doping", "are_only_lower_bounds": true}, "structure": {"cell": {"a": 9.483, "b": 8.987, "c": 9.194, "beta": 111.88}, "sites": [["K", "4e", 0, 0.1475, 0.25], ["K", "8f", 0.2025, 0.4467, 0.982], ["B", "4e", 0, 0.7838, 0.25], ["As", "8f", 0.1324, 0.2214, 0.6424]], "relaxed_in": "r²SCAN+rVV10", "starting_structure": "a calculated one from the Materials Project"}, "ground_state": {"method": "r²SCAN+rVV10", "program": "our DFT code", "energy_above_hull_meV_per_atom": 0, "magnetic_order": "none"}, "notes_on_the_results": {"notes": ["The limits are from vacancies of K, B and As; the vacancy of a whole BAs₂ ion; interstitial K, B and As; the antisites As on K, As on B, K on As and B on As. Net charges are in brackets, with any spin. With its electrons paired, each is taken at its usual charges, or, if it has none, at growing charges of both signs, up to one that is too great for it, and beyond 4 only as far as its ions' full charges lead. Unpaired electrons are tried where one of those states has a level for them. A listed state needn't be the defect's stable one anywhere in the gap, and at a high charge may include carriers that the host traps beside it. No molecular ion was calculated as an interstitial. The supercell has 48 atoms, and its images lie 10.5 Å apart. There, at one mean-value k-point, away from Γ, VASP relaxed 73 defect structures with PBEsol, and then, with r²SCAN+rVV10, each defect's best at each charge that it held. A relaxation stops, often at its first step in the second functional, once it is predicted to gain under 4 meV more in the first or 8 meV in the second, and that gain is counted. One that runs out of steps may have up to 50 meV left. The size correction (after Kumagai and Oba) uses a static permittivity of 6.6 to 11.4 by axis.", "Aligned by the mean electrostatic potential, HSE06's valence-band top lies 0.16 eV below r²SCAN+rVV10's, and its conduction-band bottom 0.14 eV above r²SCAN+rVV10's, whose gap is 1.81 eV with the supercell's settings. The chemical potentials are bounded by the crystal's competing phases, calculated in our DFT code with r²SCAN+rVV10 at 0 K. Any lower form of its own formula is ignored.", "p-type limit: 0.08 eV, counted from the valence-band top into the gap. With the Fermi level there, interstitial K (+) costs nothing. By HSE06's edges that is too near the edge to tell whether p-type doping is hindered. This is in the growth that favours p-type doping most, with chemical potentials, counted from the elements at 0 K, of −0.44 eV for K, −0.12 eV for B and −0.76 eV for As, in equilibrium with solid B₆As from the Materials Project and solid K₅As₄ from the Materials Project.", "In that growth, with the Fermi level at the valence-band top, the formation energies, in the order in which the donors would pin it, are −0.08 eV for interstitial K (+), 0.25 eV for the BAs₂ vacancy (2+, spin 1/2), 0.68 eV for the BAs₂ vacancy (3+), 1.60 eV for K on As (2+), 2.61 eV for interstitial As (3+), 2.00 eV for interstitial As (2+, spin 1/2), 2.16 eV for interstitial B (2+, spin 1/2), 1.31 eV for the As vacancy (+), 2.64 eV for As on K (2+), 3.98 eV for interstitial B (3+), 1.58 eV for interstitial As (+), 2.60 eV for K on As (+, spin 1/2) and 2.61 eV for As on K (+, spin 1/2). Where a defect costs more at a greater charge, by these energies it never takes that charge with the Fermi level in the gap. Interstitial K (+) has 4 K at 3.05 to 3.52 Å, 1 B at 3.18 Å and 4 As at 3.31 to 3.62 Å.", "n-type limit: −0.04 eV, counted from the conduction-band bottom into the gap, and so inside the band. Only with the Fermi level there would the K vacancy (−) cost nothing. By HSE06's edges that is too near the edge to tell whether n-type doping is hindered. This is in the growth that favours n-type doping most, with chemical potentials, counted from the elements at 0 K, of −0.28 eV for K, −0.07 eV for B and −1.03 eV for As, in equilibrium with solid B₆As from the Materials Project and solid K₃As from the Materials Project.", "In that growth, with the Fermi level at the conduction-band bottom, the formation energies, in the order in which the acceptors would pin it, are 0.04 eV for the K vacancy (−), 0.28 eV for the B vacancy (2−, spin 1/2), 1.26 eV for the B vacancy (3−), 1.33 eV for As on K (3−, spin 1/2), 0.93 eV for As on K (2−), 2.25 eV for As on K (4−), 0.91 eV for interstitial As (−), 2.58 eV for B on As (2−), 1.71 eV for As on K (−, spin 1/2), 2.39 eV for B on As (−, spin 1/2), 3.10 eV for the As vacancy (−) and 4.12 eV for K on As (−, spin 1/2). Where a defect costs more at a greater charge, by these energies it never takes that charge with the Fermi level in the gap. Around the K vacancy (−), its nearest B (at first 3.27 Å away) moves about 0.15 Å outwards, its 6 nearest As (at first 3.41 to 3.80 Å away) move about 0.1 Å outwards, and its 2 nearest K (at first 3.48 Å away) move about 0.4 Å inwards.", "The As vacancy (3+), the As vacancy (2+), As on K (4+), As on K (3+), As on B (2+), As on B (+), K on As (4+) and K on As (3+) are left out, since each doesn't hold that charge here, and takes electrons from the valence band or from distant atoms. The As vacancy (3−), the As vacancy (2−), interstitial As (3−), interstitial As (2−) and K on As (2−) are left out, since each doesn't hold that charge here, and gives electrons to the conduction band or to distant atoms. Whether a defect holds a charge was tested only in PBEsol or r²SCAN, so a state that is left out might be held with the Fermi level between r²SCAN's band edge and HSE06's. Both limits lie beyond r²SCAN's own band edges, so such a state could pin the Fermi level sooner. A hole or an electron in a wide orbital that is made of a band's own states is taken to move with that band's edge from r²SCAN to HSE06. The formation energies above include that change, which is 0.28 eV for the As vacancy (−) and 0.14 eV for K on As (−, spin 1/2).", "A separate study of the B vacancy found a state at a charge of −1 that isn't counted here. In the same growth it would put the n-type limit at 0.32 eV, so the one that is given may be too hopeful."]}, "run_times": {"this_property": ["Our DFT code, r²SCAN single point, 2 runs (12 atoms): 8 s (32 k-points) and 21 s (128 k-points) on 4 vCPUs (AMD EPYC).", "Our DFT code, r²SCAN single point with band energies (12 atoms, 32 k-points, bands at 72 k-points): 10 s on 16 vCPUs (AMD EPYC).", "Our DFT code, r²SCAN single point with band energies, 2 runs (12 atoms, 32 k-points): 11 s (bands at 15 k-points) and 15 s (bands at 21 k-points) on 4 vCPUs (AMD EPYC).", "Our DFT code, HSE06 single point with band energies (12 atoms, 45 k-points, bands at 4 k-points): 2.8 min on 16 vCPUs (AMD EPYC).", "Our DFT code, r²SCAN single point with band energies (12 atoms, 75 k-points, bands at 4 k-points): 11 s on 4 vCPUs (AMD EPYC).", "Our DFT code, r²SCAN DFPT Γ-point phonons, permittivity and Born charges with their ground state (12 atoms, 45 k-points, further k-points of its own for the field's response): 36 s on 16 vCPUs (AMD EPYC).", "pydefect, finite-size charge corrections, 98 runs: 2 to 3 s each on 4 vCPUs, summing to 3.5 min.", "Its runs, timed or not, include those on the perfect crystal, and any on an element, but not those behind its hull of competing phases."]}}